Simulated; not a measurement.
{"series": "A film of a tetragonal (P4mm) perovskite-type crystal (001), 17 cation planes thick, ending in BO₂, at the polar bulk's lattice, between SrO-ended SrNbO₃(001) electrodes", "what_changes": "the film", "about": "These values are gathered from the members' own records, and the series may have further members that aren't given here. A pair of members is compared in the methods that have both. The methods disagree on it if two put it in opposite orders, each by more than any stated margin, and it's otherwise too close to tell if one is within that margin. Signs are counted likewise. A percentage is null where the mean size is within the margin. Agreement between methods doesn't show that they're right.", "quantities": [{"quantity": "the upward polarisation in the film's middle, as a share of the bulk's at the same strain, after relaxing from the upward state", "methods_and_checks": ["Each is a shorted, periodic stack at 0 K, relaxed in r²SCAN+rVV10 in VASP from one domain, with interfaces that the learned potential PET-MAD proposed. The other methods are single points on that structure. The electrodes are strained onto the film, by amounts and in cells that can differ between members. An alloy is one ordered arrangement. A stack with an electrode of pure Fe, Co or Ni has collinear spin, and any other has no spin, even if it's magnetic. The barriers' changes on switching also miss our mark. Eight are a mean of 0.7 eV (130%) from measured ones, which is worse than guessing no change. SrRuO₃'s screening length on BaTiO₃ is 2.1 and 3.4 times two measured ones. An electrode twice as thick moved two stacks' changes by 0.05 eV (14 and 10%). Faces of nearly the same energy can have very different barriers, and the search can miss a lower one. Between HfO₂, Hf₀.₅Zr₀.₅O₂ and ZrO₂ on one electrode, beyond the usual shift between those films, 30% of the barriers differed by over 0.25 eV (14% of their mean), and the worst by 2.5 eV, which can reverse the change on switching. So such a difference may come from the face that was found, and not from the film or electrode."], "members": [{"member": "KNbO₃", "note": "Its cell has 16 Å², with an electrode strained by up to 1%. Polarised upwards: Its polar displacements reverse part of the way across, and point inwards on both sides, so its polarisation and field are only means over two opposed domains. It has doubts on the k-mesh and a rough line-up. ", "r²SCAN+rVV10": -0.07}, {"member": "PbTiO₃", "note": "Its cell has 15 Å², with an electrode strained by up to 4%. It has doubts on the k-mesh and spin. ", "r²SCAN+rVV10": 0.8}, {"member": "PbZr₀.₅Ti₀.₅O₃", "note": "Its cell has 32 Å², with an electrode strained by up to 1%. It has doubts on the k-mesh and spin. ", "r²SCAN+rVV10": 0.91}]}, {"quantity": "the electron barrier at the top electrode, with the polarisation pointing towards it, with HSE06's band edges, in eV", "methods_and_checks": ["Each is a shorted, periodic stack at 0 K, relaxed in r²SCAN+rVV10 in VASP from one domain, with interfaces that the learned potential PET-MAD proposed. The other methods are single points on that structure. The electrodes are strained onto the film, by amounts and in cells that can differ between members. An alloy is one ordered arrangement. A stack with an electrode of pure Fe, Co or Ni has collinear spin, and any other has no spin, even if it's magnetic. A barrier is the distance from the Fermi level to the film's band edge, extrapolated to its outermost cations along the straight line of the electrostatic potential at its middle's atoms, whose slope is the field. In a polar (001) fluorite that line is fitted with a tail from each face, which falls to 31% a plane, so its field is the one that the middle would have without the faces' distortions. The values with HSE06's edges are r²SCAN+rVV10's, moved by HSE06's shift of the edge in the film's bulk, so for one bulk their changes are r²SCAN+rVV10's own. These ideal interfaces miss our marks against measured ones, which are rough, oxidised and full of defects. Our 52 barriers with HSE06's edges are a mean of 0.6 eV (28%) off, counting three that we couldn't calculate as wholly wrong, and their changes between electrodes 0.47 eV (94%), with 71% of signs right. In GaN the Fermi level always came out too near the valence band, by up to 1.2 eV. In our own tests, HSE06 in the whole stack differed from its edges alone by a mean of 0.15 eV, and by up to 0.7 (25%). An electrode twice as thick moved two stacks' barriers by up to 0.07 eV (3%), and Quantum ESPRESSO matched VASP's PBEsol barriers to a mean of 0.01 eV (under 1%). Faces of nearly the same energy can have very different barriers, and the search can miss a lower one. Between HfO₂, Hf₀.₅Zr₀.₅O₂ and ZrO₂ on one electrode, beyond the usual shift between those films, 30% of the barriers differed by over 0.25 eV (14% of their mean), and the worst by 2.5 eV, which can reverse the change on switching. So such a difference may come from the face that was found, and not from the film or electrode."]}, {"quantity": "the electron barrier at the top electrode, with the polarisation pointing towards it, in eV", "methods_and_checks": ["Each is a shorted, periodic stack at 0 K, relaxed in r²SCAN+rVV10 in VASP from one domain, with interfaces that the learned potential PET-MAD proposed. The other methods are single points on that structure. The electrodes are strained onto the film, by amounts and in cells that can differ between members. An alloy is one ordered arrangement. A stack with an electrode of pure Fe, Co or Ni has collinear spin, and any other has no spin, even if it's magnetic. A barrier is the distance from the Fermi level to the film's band edge, extrapolated to its outermost cations along the straight line of the electrostatic potential at its middle's atoms, whose slope is the field. In a polar (001) fluorite that line is fitted with a tail from each face, which falls to 31% a plane, so its field is the one that the middle would have without the faces' distortions. These ideal interfaces miss our marks against measured ones, which are rough, oxidised and full of defects. Our 52 barriers with HSE06's edges are a mean of 0.6 eV (28%) off, counting three that we couldn't calculate as wholly wrong, and their changes between electrodes 0.47 eV (94%), with 71% of signs right. In GaN the Fermi level always came out too near the valence band, by up to 1.2 eV. In our own tests, HSE06 in the whole stack differed from its edges alone by a mean of 0.15 eV, and by up to 0.7 (25%). An electrode twice as thick moved two stacks' barriers by up to 0.07 eV (3%), and Quantum ESPRESSO matched VASP's PBEsol barriers to a mean of 0.01 eV (under 1%). Faces of nearly the same energy can have very different barriers, and the search can miss a lower one. Between HfO₂, Hf₀.₅Zr₀.₅O₂ and ZrO₂ on one electrode, beyond the usual shift between those films, 30% of the barriers differed by over 0.25 eV (14% of their mean), and the worst by 2.5 eV, which can reverse the change on switching. So such a difference may come from the face that was found, and not from the film or electrode."]}, {"quantity": "the electron barrier at the top electrode, with the polarisation pointing away from it, with HSE06's band edges, in eV", "methods_and_checks": ["Each is a shorted, periodic stack at 0 K, relaxed in r²SCAN+rVV10 in VASP from one domain, with interfaces that the learned potential PET-MAD proposed. The other methods are single points on that structure. The electrodes are strained onto the film, by amounts and in cells that can differ between members. An alloy is one ordered arrangement. A stack with an electrode of pure Fe, Co or Ni has collinear spin, and any other has no spin, even if it's magnetic. A barrier is the distance from the Fermi level to the film's band edge, extrapolated to its outermost cations along the straight line of the electrostatic potential at its middle's atoms, whose slope is the field. In a polar (001) fluorite that line is fitted with a tail from each face, which falls to 31% a plane, so its field is the one that the middle would have without the faces' distortions. The values with HSE06's edges are r²SCAN+rVV10's, moved by HSE06's shift of the edge in the film's bulk, so for one bulk their changes are r²SCAN+rVV10's own. These ideal interfaces miss our marks against measured ones, which are rough, oxidised and full of defects. Our 52 barriers with HSE06's edges are a mean of 0.6 eV (28%) off, counting three that we couldn't calculate as wholly wrong, and their changes between electrodes 0.47 eV (94%), with 71% of signs right. In GaN the Fermi level always came out too near the valence band, by up to 1.2 eV. In our own tests, HSE06 in the whole stack differed from its edges alone by a mean of 0.15 eV, and by up to 0.7 (25%). An electrode twice as thick moved two stacks' barriers by up to 0.07 eV (3%), and Quantum ESPRESSO matched VASP's PBEsol barriers to a mean of 0.01 eV (under 1%). Faces of nearly the same energy can have very different barriers, and the search can miss a lower one. Between HfO₂, Hf₀.₅Zr₀.₅O₂ and ZrO₂ on one electrode, beyond the usual shift between those films, 30% of the barriers differed by over 0.25 eV (14% of their mean), and the worst by 2.5 eV, which can reverse the change on switching. So such a difference may come from the face that was found, and not from the film or electrode."]}, {"quantity": "the electron barrier at the top electrode, with the polarisation pointing away from it, in eV", "methods_and_checks": ["Each is a shorted, periodic stack at 0 K, relaxed in r²SCAN+rVV10 in VASP from one domain, with interfaces that the learned potential PET-MAD proposed. The other methods are single points on that structure. The electrodes are strained onto the film, by amounts and in cells that can differ between members. An alloy is one ordered arrangement. A stack with an electrode of pure Fe, Co or Ni has collinear spin, and any other has no spin, even if it's magnetic. A barrier is the distance from the Fermi level to the film's band edge, extrapolated to its outermost cations along the straight line of the electrostatic potential at its middle's atoms, whose slope is the field. In a polar (001) fluorite that line is fitted with a tail from each face, which falls to 31% a plane, so its field is the one that the middle would have without the faces' distortions. These ideal interfaces miss our marks against measured ones, which are rough, oxidised and full of defects. Our 52 barriers with HSE06's edges are a mean of 0.6 eV (28%) off, counting three that we couldn't calculate as wholly wrong, and their changes between electrodes 0.47 eV (94%), with 71% of signs right. In GaN the Fermi level always came out too near the valence band, by up to 1.2 eV. In our own tests, HSE06 in the whole stack differed from its edges alone by a mean of 0.15 eV, and by up to 0.7 (25%). An electrode twice as thick moved two stacks' barriers by up to 0.07 eV (3%), and Quantum ESPRESSO matched VASP's PBEsol barriers to a mean of 0.01 eV (under 1%). Faces of nearly the same energy can have very different barriers, and the search can miss a lower one. Between HfO₂, Hf₀.₅Zr₀.₅O₂ and ZrO₂ on one electrode, beyond the usual shift between those films, 30% of the barriers differed by over 0.25 eV (14% of their mean), and the worst by 2.5 eV, which can reverse the change on switching. So such a difference may come from the face that was found, and not from the film or electrode."]}, {"quantity": "the top electrode's electron barrier with the polarisation pointing away from it, less that with it pointing towards it, in eV", "methods_and_checks": ["Each is a shorted, periodic stack at 0 K, relaxed in r²SCAN+rVV10 in VASP from one domain, with interfaces that the learned potential PET-MAD proposed. The other methods are single points on that structure. The electrodes are strained onto the film, by amounts and in cells that can differ between members. An alloy is one ordered arrangement. A stack with an electrode of pure Fe, Co or Ni has collinear spin, and any other has no spin, even if it's magnetic. A barrier is the distance from the Fermi level to the film's band edge, extrapolated to its outermost cations along the straight line of the electrostatic potential at its middle's atoms, whose slope is the field. In a polar (001) fluorite that line is fitted with a tail from each face, which falls to 31% a plane, so its field is the one that the middle would have without the faces' distortions. A cubic electrode on a perovskite starts from one registry in both polarities, and otherwise each polarity has its own lowest interfaces. A change in their bonding can outweigh the imperfect screening, and reverse the sign. The barriers' changes on switching also miss our mark. Eight are a mean of 0.7 eV (130%) from measured ones, which is worse than guessing no change. SrRuO₃'s screening length on BaTiO₃ is 2.1 and 3.4 times two measured ones. An electrode twice as thick moved two stacks' changes by 0.05 eV (14 and 10%). Faces of nearly the same energy can have very different barriers, and the search can miss a lower one. Between HfO₂, Hf₀.₅Zr₀.₅O₂ and ZrO₂ on one electrode, beyond the usual shift between those films, 30% of the barriers differed by over 0.25 eV (14% of their mean), and the worst by 2.5 eV, which can reverse the change on switching. So such a difference may come from the face that was found, and not from the film or electrode."]}, {"quantity": "the top electrode's effective screening length, in Å", "methods_and_checks": ["Each is a shorted, periodic stack at 0 K, relaxed in r²SCAN+rVV10 in VASP from one domain, with interfaces that the learned potential PET-MAD proposed. The other methods are single points on that structure. The electrodes are strained onto the film, by amounts and in cells that can differ between members. An alloy is one ordered arrangement. A stack with an electrode of pure Fe, Co or Ni has collinear spin, and any other has no spin, even if it's magnetic. A barrier is the distance from the Fermi level to the film's band edge, extrapolated to its outermost cations along the straight line of the electrostatic potential at its middle's atoms, whose slope is the field. In a polar (001) fluorite that line is fitted with a tail from each face, which falls to 31% a plane, so its field is the one that the middle would have without the faces' distortions. The effective screening length is ε₀ times the barrier's change on switching, over the displacement field's. A cubic electrode on a perovskite starts from one registry in both polarities, and otherwise each polarity has its own lowest interfaces. A change in their bonding can outweigh the imperfect screening, and reverse the sign. The barriers' changes on switching also miss our mark. Eight are a mean of 0.7 eV (130%) from measured ones, which is worse than guessing no change. SrRuO₃'s screening length on BaTiO₃ is 2.1 and 3.4 times two measured ones. An electrode twice as thick moved two stacks' changes by 0.05 eV (14 and 10%). Faces of nearly the same energy can have very different barriers, and the search can miss a lower one. Between HfO₂, Hf₀.₅Zr₀.₅O₂ and ZrO₂ on one electrode, beyond the usual shift between those films, 30% of the barriers differed by over 0.25 eV (14% of their mean), and the worst by 2.5 eV, which can reverse the change on switching. So such a difference may come from the face that was found, and not from the film or electrode."]}, {"quantity": "the field along the polarisation, in MV/cm", "methods_and_checks": ["Each is a shorted, periodic stack at 0 K, relaxed in r²SCAN+rVV10 in VASP from one domain, with interfaces that the learned potential PET-MAD proposed. The other methods are single points on that structure. The electrodes are strained onto the film, by amounts and in cells that can differ between members. An alloy is one ordered arrangement. A stack with an electrode of pure Fe, Co or Ni has collinear spin, and any other has no spin, even if it's magnetic. A barrier is the distance from the Fermi level to the film's band edge, extrapolated to its outermost cations along the straight line of the electrostatic potential at its middle's atoms, whose slope is the field. In a polar (001) fluorite that line is fitted with a tail from each face, which falls to 31% a plane, so its field is the one that the middle would have without the faces' distortions. A cubic electrode on a perovskite starts from one registry in both polarities, and otherwise each polarity has its own lowest interfaces. A change in their bonding can outweigh the imperfect screening, and reverse the sign. The barriers' changes on switching also miss our mark. Eight are a mean of 0.7 eV (130%) from measured ones, which is worse than guessing no change. SrRuO₃'s screening length on BaTiO₃ is 2.1 and 3.4 times two measured ones. An electrode twice as thick moved two stacks' changes by 0.05 eV (14 and 10%). Faces of nearly the same energy can have very different barriers, and the search can miss a lower one. Between HfO₂, Hf₀.₅Zr₀.₅O₂ and ZrO₂ on one electrode, beyond the usual shift between those films, 30% of the barriers differed by over 0.25 eV (14% of their mean), and the worst by 2.5 eV, which can reverse the change on switching. So such a difference may come from the face that was found, and not from the film or electrode."]}]}